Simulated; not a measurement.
{"formula": "OsP2", "space_group": "Pnnm", "property": "the gap in a hybrid made for molecules, with unscreened exchange at long range", "method": {"name": "a long-range corrected hybrid, starting from the crystal as relaxed in r²SCAN", "program": "dft", "settings": {"hybrid": "CAM-B3LYP"}, "run_in": "CAM-B3LYP", "as_run": ["The DFT code calculated the crystal as relaxed in r²SCAN, with no atom moved, in CAM-B3LYP, which has 19% exact exchange at short range and 65% at long range, with parameters fitted to molecules."], "in_general": "CAM-B3LYP (Yanai et al., 2004) and LC-ωPBE (Vydrov and Scuseria, 2006) lack a crystal's screening. Spin–orbit coupling and zero-point motion are left out. Allowing for those, in our tests CAM-B3LYP's gaps were 1 to 3 eV too wide in semiconductors and main-group oxides, and LC-ωPBE's 4 to 5, reaching 5 and 7 with partly filled d shells. CAM-B3LYP was within about 1 eV in alkali halides and alkaline-earth fluorides. The DFT code gives the levels and the moments. Our own scripts find the band edges, taking levels between the k-mesh's points from a like hybrid of shorter range."}, "notes": ["The DFT code calculated the crystal as relaxed in r²SCAN, with no atom moved, in CAM-B3LYP, which has 19% exact exchange at short range and 65% at long range, with parameters fitted to molecules."], "values": {"band_gap_by_CAM-B3LYP_in_eV": 3.86}, "structure": {"cell": {"a": 5.101, "b": 5.909, "c": 2.943}, "sites": [["Os", "2a", 0, 0, 0], ["P", "4g", 0.1633, 0.3729, 0]], "relaxed_in": "r²SCAN", "starting_structure": "a measured one from the Crystallography Open Database"}, "notes_on_the_results": {"notes": ["Band gap (CAM-B3LYP): 3.86 eV, indirect, from a point near k = (0.48, 0.5, 0.14) to a point near k = (0, 0, 0.15). The least direct gap is 4.38 eV, at a point near k = (0, 0.23, 0.19). r²SCAN's own gap is 0.90 eV, from a point near k = (0, 0.37, 0.19) to a point near k = (0, 0, 0.15), and its least direct gap is 1.20 eV. Here k is in the reciprocal axes of the conventional cell."]}, "run_times": {"this_calculation": ["CAM-B3LYP single point (6 atoms, 250 k-points): 24 s on 16 vCPUs (Intel Xeon).", "The DFT code, double-range-separated hybrid single point with band energies (6 atoms, 250 k-points, bands at 11 k-points): 80 s on 16 vCPUs (Intel Xeon).", "Together these used 28 vCPU-minutes."]}}